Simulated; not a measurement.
{"formula": "Ca2NiAl4Ge2", "space_group": "I4/mmm", "property": "orbital make-up of the electronic states", "method": {"name": "r²SCAN, with Löwdin's projections of the states", "program": "our DFT code", "known_error": "In our tests on 61 crystals, our DFT code and VASP agreed within 0.05 eV on a centre and 1 point on a share nine times in ten, but another choice of orbitals often changes a share by 10 to 60% of itself, and typically moves a centre by 0.1 eV, or by 0.3 for an early metal's d and 0.7 for a metal's p."}, "notes": ["Our DFT code projects the states on free atoms' orbitals, made orthogonal by Löwdin's method, and our own script averages over energy, so counts and shares are approximate.", "A shell's centre is the mean energy of the middle 80% of its filled states, over all its element's atoms, and its marks are the means around their 10% and 90% points. Its count includes its share of the bonds, so a formally empty shell has one too.", "Energies are from the Fermi level, and states are counted down to −12 eV, or −17 for Al 3p, Ge 4s and Ge 4p. A shell may have gaps between its marks, so its centre is a mean and needn't be a level. Weight in a distant band can pull a mark far out, and the centre too.", "Densities of states are of both spins, and are converged to about 5%, except beside narrow peaks and in dips. Those at the Fermi level are averaged over about 0.1 eV, so beside a steep edge they take in its tail.", "The rest of the states lies in shells that aren't named, such as most elements' outer s, or in no orbital, as between the atoms. Most metals' empty p shells aren't projected on, so their neighbours' counts and shares take in part of that weight.", "The empty d shell of Ca is projected on for the shares, and not for the counts.", "The d shell of Ca is wide enough to take in part of the neighbours' states, so its weight at the Fermi level can be too high."], "values": {"filled_shells": {"Ni 3d": {"electrons_per_atom": 8.9, "centre_eV": -2.97, "lower_mark_eV": -4.2, "upper_mark_eV": -2.1}, "Al 3p": {"electrons_per_atom": 2.2, "centre_eV": -4.29, "lower_mark_eV": -9.3, "upper_mark_eV": -1.3}, "Ge 4s": {"electrons_per_atom": 1.5, "centre_eV": -8.79, "lower_mark_eV": -10.7, "upper_mark_eV": -4.4}, "Ge 4p": {"electrons_per_atom": 3.6, "centre_eV": -2.97, "lower_mark_eV": -5.8, "upper_mark_eV": -1.2}}, "states_at_the_fermi_level_per_eV_per_atom": 0.3, "mean_states_per_eV_per_atom_in_ranges_from_the_fermi_level": {"−1.5 to 0 eV": 0.2, "−0.3 to 0 eV": 0.16, "0 to 0.3 eV": 0.29, "0 to 1.5 eV": 0.35}, "shares_at_the_fermi_level_percent": {"Ca 3d": 35, "Ge 4p": 20, "Al 3p": 17, "Ni 3d": 7, "Ge 4s": 1, "the rest": 19}, "states_at_the_fermi_level_per_eV_per_atom_of_its_element": {"Ca 3d": 0.47, "Ni 3d": 0.19, "Al 3p": 0.11, "Ge 4s": 0.019, "Ge 4p": 0.27}}, "structure": {"cell": {"a": 4.144, "c": 19.832}, "sites": [["Ca", "4e", 0, 0, 0.1865], ["Ni", "2a", 0, 0, 0], ["Al", "8g", 0, 0.5, 0.0657], ["Ge", "4e", 0, 0, 0.3467]], "relaxed_in": "r²SCAN", "starting_structure": "a calculated one, made by putting other elements into a structure from the Materials Project or the Crystallography Open Database and relaxing it with the learned potential PET-OMat"}, "ground_state": {"method": "r²SCAN", "program": "our DFT code", "energy_above_hull_meV_per_atom": 0, "magnetic_order": "none"}, "notes_on_the_results": {"notes": ["Within 1.5 eV of the Fermi level the density of states, per eV and atom and averaged over about 0.1 eV, is highest (0.50) at +0.90 eV. Within 1.5 eV of the Fermi level it is lowest (0.13) at −0.20 eV."]}, "run_times": {"this_property": ["Our DFT code, r²SCAN single point with density of states, 2 runs (9 atoms, 9×9×9 k-mesh, 16×16×16 k-mesh for the density of states): 20 s each on 16 vCPUs (AMD EPYC).", "Of these, the runs added for the analysis of the shells (methods run: r²SCAN) used 5.3 vCPU-minutes.", "Of these, the runs added for the analysis of the Fermi level (methods run: r²SCAN) used 5.3 vCPU-minutes.", "A calculation may also rest on runs that weren't added for it."]}}